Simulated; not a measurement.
{"material": "amorphous Ta₀.₆Sm₀.₄O₂.₁ on GaN", "family": "amorphous insulators on GaN and silicon carbide", "design": {"channel": "GaN", "host": "Ta", "guest": "Sm", "share": 0.4, "nitrogen": 0}, "what": "one periodic stack of amorphous Ta₀.₆Sm₀.₄O₂.₁ and GaN(0001), with two interfaces", "formula": "Ga120Sm13Ta19H18N120O76", "method": "Quenched from the melt with the learned potential PET-MAD, and partly relaxed in r²SCAN (our DFT code) with the channel's inner planes held. The barriers use this stack's line-up, HSE06 edges for the channel, and dielectric-dependent PBE0 edges for the vibrating glass. The channel is two mirrored halves, whose backs are capped with hydrogen and face each other across a gap.", "check_against_measurements": {"summary": "Barriers for holes were compared with 18 photoemission values from three groups, mostly of simple oxides on GaN. A change of insulator within one group's values was 0.63 eV off, against 1.03 eV for predicting no change, but among the metal oxides alone it was hardly better than predicting no change. Barriers for electrons failed the same check (1.6 eV off, no better than no change), and oxynitrides, the interface's own dipole and the other properties are unchecked.", "properties": {"barrier for holes": {"bar": "missed, with an error in a change of 0.63 eV, where 0.5 was allowed and predicting no change gives 1.03", "least_change_taken_as_resolved": "0.65 eV"}}, "failed": {"barrier for electrons": "an error in a change of 1.63 eV, against a bar of 0.50 and 1.60 for predicting no change"}}, "known_limit": "Against 12 measured cases on GaN and SiC, ten of this method's conduction edges were within about 0.8 eV, as often high as low. MgO's was about 3 eV too low, and that of an oxide of Al and Ti 1.5 eV too high. So a change in the barrier for electrons between insulators was no better than predicting none. Where our DFT code holds a lanthanide's 4f shell in the core, it uses pslibrary's PAW files with an added f projector. That projector was set by agreement with VASP, so a repeat in VASP isn't wholly independent.", "caveats": ["The learned potential treated Sm as Y. DFT has Sm with its 4f shell in the core, so the edges leave out any 4f levels.", "By our own rule, a cell is partly crystallised if its cations' strongest Bragg peak is over half a perfect crystal's. Glassy ones have 0.15 to 0.4 of it, and some lie between.", "The hybrid's gaps of these glasses can miss those of real films by about 2 eV either way. Silica's is 9.9 eV against a measured 8.9 (Afanas'ev and Stesmans, 2000), and MgO's barriers on GaN are 2.3 eV for holes and 0.1 for electrons, against a measured 1.2 and 2.8 (Supardan and colleagues, 2019)."], "against_photoemission": "This very pair wasn't compared. In the check's Ta₂O₅ on GaN, the insulator's conduction edge over the channel's valence edge is 0.78 eV above one group's measured value, and the barrier for holes is 0.44 eV above one group's measured value. This design may miss by another amount.", "quench_ps": 13.8, "partly_crystallised": false, "strongest_bragg_peak_of_the_cations": 0.394, "barriers_ev": {"electrons": 1.343, "holes": 1.277}, "r2scan_gap_at_one_k_point_ev": 2.431, "largest_force_left_ev_angstrom": 0.056, "structure_from_learned_potential": {"lattice_angstrom": [[9.567, 5.524, 0.0], [-9.567, 5.524, 0.0], [0.0, 0.0, 45.622]], "sites_fractional": [["Ga", 0.9973, 0.4979, 0.6159], ["Ga", 0.1672, 0.834, 0.6164], ["Ga", 0.0016, 0.0008, 0.6137], ["Ga", 0.1686, 0.3369, 0.6144], ["Ga", 0.3308, 0.6671, 0.6145], ["Ga", 0.3332, 0.1683, 0.6156], ["Ga", 0.5013, 0.5062, 0.6132], ["Ga", 0.6685, 0.8375, 0.6114], ["Ga", 0.4981, 0.9969, 0.6162], ["Ga", 0.6683, 0.3335, 0.6172], ["Ga", 0.8305, 0.6691, 0.6166], ["Ga", 0.8333, 0.1663, 0.6151], ["N", 0.1625, 0.6661, 0.6013], ["N", 0.3336, 0.0015, 0.6016], ["N", 0.1686, 0.1707, 0.6007], ["N", 0.3336, 0.5034, 0.6], ["N", 0.4971, 0.8323, 0.6004], ["N", 0.5022, 0.3358, 0.6024], ["N", 0.6684, 0.6689, 0.5994], ["N", 0.8376, 0.0043, 0.6001], ["N", 0.6636, 0.1645, 0.6019], ["N", 0.8328, 0.5021, 0.6025], ["N", 0.9995, 0.8307, 0.6014], ["N", 0.9999, 0.3338, 0.6009], ["Ga", 0.1656, 0.6666, 0.5585], ["Ga", 0.3333, 1.0, 0.5587], ["Ga", 0.1673, 0.1675, 0.5581], ["Ga", 0.3333, 0.5007, 0.5577], ["Ga", 0.4989, 0.8332, 0.5578], ["Ga", 0.5006, 0.3332, 0.5588], ["Ga", 0.6675, 0.6666, 0.5574], ["Ga", 0.8347, 0.0014, 0.5576], ["Ga", 0.6659, 0.1662, 0.5588], ["Ga", 0.8333, 0.5005, 0.5591], ["Ga", 0.9998, 0.8321, 0.5586], ["Ga", 0.0, 0.3335, 0.5583], ["N", 0.0, 0.5, 0.544], ["N", 0.1667, 0.8333, 0.544], ["N", 0.0, 0.0, 0.544], ["N", 0.1667, 0.3333, 0.544], ["N", 0.3333, 0.6667, 0.544], ["N", 0.3333, 0.1667, 0.544], ["N", 0.5, 0.5, 0.544], ["N", 0.6667, 0.8333, 0.544], ["N", 0.5, 0.0, 0.544], ["N", 0.6667, 0.3333, 0.544], ["N", 0.8333, 0.6667, 0.544], ["N", 0.8333, 0.1667, 0.544], ["Ga", 0.0, 0.5, 0.5011], ["Ga", 0.1667, 0.8333, 0.5011], ["Ga", 0.0, 0.0, 0.5011], ["Ga", 0.1667, 0.3333, 0.5011], ["Ga", 0.3333, 0.6667, 0.5011], ["Ga", 0.3333, 0.1667, 0.5011], ["Ga", 0.5, 0.5, 0.5011], ["Ga", 0.6667, 0.8333, 0.5011], ["Ga", 0.5, 0.0, 0.5011], ["Ga", 0.6667, 0.3333, 0.5011], ["Ga", 0.8333, 0.6667, 0.5011], ["Ga", 0.8333, 0.1667, 0.5011], ["N", 0.1667, 0.6667, 0.4871], ["N", 0.3333, 1.0, 0.4871], ["N", 0.1667, 0.1667, 0.4871], ["N", 0.3333, 0.5, 0.4871], ["N", 0.5, 0.8333, 0.4871], ["N", 0.5, 0.3333, 0.4871], ["N", 0.6667, 0.6667, 0.4871], ["N", 0.8333, 1.0, 0.4871], ["N", 0.6667, 0.1667, 0.4871], ["N", 0.8333, 0.5, 0.4871], ["N", 0.0, 0.8333, 0.4871], ["N", 1.0, 0.3333, 0.4871], ["Ga", 0.1667, 0.6667, 0.4442], ["Ga", 0.3333, 1.0, 0.4442], ["Ga", 0.1667, 0.1667, 0.4442], ["Ga", 0.3333, 0.5, 0.4442], ["Ga", 0.5, 0.8333, 0.4442], ["Ga", 0.5, 0.3333, 0.4442], ["Ga", 0.6667, 0.6667, 0.4442], ["Ga", 0.8333, 1.0, 0.4442], ["Ga", 0.6667, 0.1667, 0.4442], ["Ga", 0.8333, 0.5, 0.4442], ["Ga", 0.0, 0.8333, 0.4442], ["Ga", 1.0, 0.3333, 0.4442], ["N", 0.0, 0.5, 0.4302], ["N", 0.1667, 0.8333, 0.4302], ["N", 0.0, 0.0, 0.4302], ["N", 0.1667, 0.3333, 0.4302], ["N", 0.3333, 0.6667, 0.4302], ["N", 0.3333, 0.1667, 0.4302], ["N", 0.5, 0.5, 0.4302], ["N", 0.6667, 0.8333, 0.4302], ["N", 0.5, 0.0, 0.4302], ["N", 0.6667, 0.3333, 0.4302], ["N", 0.8333, 0.6667, 0.4302], ["N", 0.8333, 0.1667, 0.4302], ["Ga", 0.0, 0.5, 0.3873], ["Ga", 0.1667, 0.8333, 0.3873], ["Ga", 0.0, 0.0, 0.3873], ["Ga", 0.1667, 0.3333, 0.3873], ["Ga", 0.3333, 0.6667, 0.3873], ["Ga", 0.3333, 0.1667, 0.3873], ["Ga", 0.5, 0.5, 0.3873], ["Ga", 0.6667, 0.8333, 0.3873], ["Ga", 0.5, 0.0, 0.3873], ["Ga", 0.6667, 0.3333, 0.3873], ["Ga", 0.8333, 0.6667, 0.3873], ["Ga", 0.8333, 0.1667, 0.3873], ["N", 0.1667, 0.6667, 0.3733], ["N", 0.3333, 1.0, 0.3733], ["N", 0.1667, 0.1667, 0.3733], ["N", 0.3333, 0.5, 0.3733], ["N", 0.5, 0.8333, 0.3733], ["N", 0.5, 0.3333, 0.3733], ["N", 0.6667, 0.6667, 0.3733], ["N", 0.8333, 1.0, 0.3733], ["N", 0.6667, 0.1667, 0.3733], ["N", 0.8333, 0.5, 0.3733], ["N", 0.0, 0.8333, 0.3733], ["N", 1.0, 0.3333, 0.3733], ["H", 0.3333, 1.0, 0.3509], ["H", 0.1667, 0.1667, 0.3509], ["H", 0.3333, 0.5, 0.3509], ["H", 0.5, 0.8333, 0.3509], ["H", 0.6667, 0.6667, 0.3509], ["H", 0.6667, 0.1667, 0.3509], ["H", 0.8333, 0.5, 0.3509], ["H", 0.0, 0.8333, 0.3509], ["H", 1.0, 0.3333, 0.3509], ["Ga", 0.9993, 0.4983, 0.0004], ["Ga", 0.1653, 0.8292, 0.0006], ["Ga", 0.0004, 0.9993, 0.0023], ["Ga", 0.1698, 0.3335, 0.9989], ["Ga", 0.3325, 0.6659, 0.999], ["Ga", 0.33, 0.1648, 0.0008], ["Ga", 0.4991, 0.5002, 0.9997], ["Ga", 0.6677, 0.8327, 0.9994], ["Ga", 0.499, 0.9987, 0.9993], ["Ga", 0.6629, 0.3309, 0.0], ["Ga", 0.8321, 0.664, 0.0012], ["Ga", 0.8361, 0.1679, 0.9999], ["N", 0.1657, 0.6636, 0.0144], ["N", 0.3315, 0.9967, 0.0138], ["N", 0.1657, 0.1645, 0.0149], ["N", 0.3347, 0.5003, 0.0138], ["N", 0.5023, 0.8347, 0.0132], ["N", 0.4982, 0.333, 0.0139], ["N", 0.6665, 0.6662, 0.0141], ["N", 0.8321, 0.9993, 0.0141], ["N", 0.6668, 0.1663, 0.0133], ["N", 0.83, 0.4966, 0.0141], ["N", 0.9987, 0.8307, 0.0144], ["N", 0.0023, 0.3342, 0.014], ["Ga", 0.1669, 0.666, 0.0568], ["Ga", 0.3332, 0.9994, 0.0567], ["Ga", 0.1669, 0.167, 0.0572], ["Ga", 0.3334, 0.5, 0.0564], ["Ga", 0.5004, 0.8335, 0.0563], ["Ga", 0.5, 0.3337, 0.0568], ["Ga", 0.6664, 0.6667, 0.0569], ["Ga", 0.8326, 0.9998, 0.0569], ["Ga", 0.6668, 0.1666, 0.0565], ["Ga", 0.833, 0.4993, 0.0569], ["Ga", 0.0001, 0.8329, 0.0572], ["Ga", 0.0008, 0.3336, 0.0566], ["N", 0.0, 0.5, 0.071], ["N", 0.1667, 0.8333, 0.071], ["N", 0.0, 0.0, 0.071], ["N", 0.1667, 0.3333, 0.071], ["N", 0.3333, 0.6667, 0.071], ["N", 0.3333, 0.1667, 0.071], ["N", 0.5, 0.5, 0.071], ["N", 0.6667, 0.8333, 0.071], ["N", 0.5, 0.0, 0.071], ["N", 0.6667, 0.3333, 0.071], ["N", 0.8333, 0.6667, 0.071], ["N", 0.8333, 0.1667, 0.071], ["Ga", 0.0, 0.5, 0.1139], ["Ga", 0.1667, 0.8333, 0.1139], ["Ga", 0.0, 0.0, 0.1139], ["Ga", 0.1667, 0.3333, 0.1139], ["Ga", 0.3333, 0.6667, 0.1139], ["Ga", 0.3333, 0.1667, 0.1139], ["Ga", 0.5, 0.5, 0.1139], ["Ga", 0.6667, 0.8333, 0.1139], ["Ga", 0.5, 0.0, 0.1139], ["Ga", 0.6667, 0.3333, 0.1139], ["Ga", 0.8333, 0.6667, 0.1139], ["Ga", 0.8333, 0.1667, 0.1139], ["N", 0.1667, 0.6667, 0.1279], ["N", 0.3333, 1.0, 0.1279], ["N", 0.1667, 0.1667, 0.1279], ["N", 0.3333, 0.5, 0.1279], ["N", 0.5, 0.8333, 0.1279], ["N", 0.5, 0.3333, 0.1279], ["N", 0.6667, 0.6667, 0.1279], ["N", 0.8333, 1.0, 0.1279], ["N", 0.6667, 0.1667, 0.1279], ["N", 0.8333, 0.5, 0.1279], ["N", 0.0, 0.8333, 0.1279], ["N", 1.0, 0.3333, 0.1279], ["Ga", 0.1667, 0.6667, 0.1708], ["Ga", 0.3333, 1.0, 0.1708], ["Ga", 0.1667, 0.1667, 0.1708], ["Ga", 0.3333, 0.5, 0.1708], ["Ga", 0.5, 0.8333, 0.1708], ["Ga", 0.5, 0.3333, 0.1708], ["Ga", 0.6667, 0.6667, 0.1708], ["Ga", 0.8333, 1.0, 0.1708], ["Ga", 0.6667, 0.1667, 0.1708], ["Ga", 0.8333, 0.5, 0.1708], ["Ga", 0.0, 0.8333, 0.1708], ["Ga", 1.0, 0.3333, 0.1708], ["N", 0.0, 0.5, 0.1848], ["N", 0.1667, 0.8333, 0.1848], ["N", 0.0, 0.0, 0.1848], ["N", 0.1667, 0.3333, 0.1848], ["N", 0.3333, 0.6667, 0.1848], ["N", 0.3333, 0.1667, 0.1848], ["N", 0.5, 0.5, 0.1848], ["N", 0.6667, 0.8333, 0.1848], ["N", 0.5, 0.0, 0.1848], ["N", 0.6667, 0.3333, 0.1848], ["N", 0.8333, 0.6667, 0.1848], ["N", 0.8333, 0.1667, 0.1848], ["Ga", 0.0, 0.5, 0.2277], ["Ga", 0.1667, 0.8333, 0.2277], ["Ga", 0.0, 0.0, 0.2277], ["Ga", 0.1667, 0.3333, 0.2277], ["Ga", 0.3333, 0.6667, 0.2277], ["Ga", 0.3333, 0.1667, 0.2277], ["Ga", 0.5, 0.5, 0.2277], ["Ga", 0.6667, 0.8333, 0.2277], ["Ga", 0.5, 0.0, 0.2277], ["Ga", 0.6667, 0.3333, 0.2277], ["Ga", 0.8333, 0.6667, 0.2277], ["Ga", 0.8333, 0.1667, 0.2277], ["N", 0.1667, 0.6667, 0.2417], ["N", 0.3333, 1.0, 0.2417], ["N", 0.1667, 0.1667, 0.2417], ["N", 0.3333, 0.5, 0.2417], ["N", 0.5, 0.8333, 0.2417], ["N", 0.5, 0.3333, 0.2417], ["N", 0.6667, 0.6667, 0.2417], ["N", 0.8333, 1.0, 0.2417], ["N", 0.6667, 0.1667, 0.2417], ["N", 0.8333, 0.5, 0.2417], ["N", 0.0, 0.8333, 0.2417], ["N", 1.0, 0.3333, 0.2417], ["H", 0.3333, 1.0, 0.2641], ["H", 0.1667, 0.1667, 0.2641], ["H", 0.3333, 0.5, 0.2641], ["H", 0.5, 0.8333, 0.2641], ["H", 0.6667, 0.6667, 0.2641], ["H", 0.6667, 0.1667, 0.2641], ["H", 0.8333, 0.5, 0.2641], ["H", 0.0, 0.8333, 0.2641], ["H", 1.0, 0.3333, 0.2641], ["O", 0.5808, 0.5416, 0.7067], ["Ta", 0.348, 0.8296, 0.6836], ["O", 0.5251, 0.7001, 0.8486], ["Ta", 0.4562, 0.1328, 0.9352], ["O", 0.5032, 0.5349, 0.6534], ["O", 0.9789, 0.7945, 0.9136], ["O", 0.5897, 0.2817, 0.8284], ["Sm", 0.3817, 0.3574, 0.6855], ["O", 0.4722, 0.9496, 0.656], ["O", 0.3315, 0.0323, 0.905], ["O", 0.4901, 0.7394, 0.6923], ["O", 0.826, 0.8695, 0.7748], ["O", 0.1987, 0.3773, 0.6543], ["O", 0.8287, 0.4448, 0.7147], ["Ta", 0.1558, 0.4931, 0.6792], ["O", 0.3266, 0.5843, 0.8885], ["O", 0.4721, 0.427, 0.8585], ["O", 0.5914, 0.8762, 0.9017], ["Ta", 0.6701, 0.0391, 0.8813], ["O", 0.6814, 0.9832, 0.7531], ["O", 0.1761, 0.3108, 0.9604], ["O", 0.5083, 0.332, 0.9129], ["O", 0.8197, 0.5064, 0.9155], ["Sm", 0.9464, 0.8094, 0.808], ["O", 0.9243, 0.5897, 0.7986], ["O", 0.1257, 0.6677, 0.9016], ["Sm", 0.0202, 0.6304, 0.7409], ["O", 0.8522, 0.1788, 0.9598], ["O", 0.0427, 0.3921, 0.9148], ["Ta", 0.6487, 0.4904, 0.9321], ["O", 0.7922, 0.6726, 0.6566], ["O", 0.0476, 0.8332, 0.762], ["O", 0.4121, 0.4764, 0.8075], ["O", 0.3405, 0.1576, 0.9607], ["O", 0.6294, 0.4023, 0.7663], ["O", 0.6864, 0.8203, 0.9581], ["O", 0.218, 0.3185, 0.7585], ["Ta", 0.6672, 0.4527, 0.7274], ["Sm", 0.7363, 0.7839, 0.8659], ["O", 0.1809, 0.1674, 0.7036], ["O", 0.6461, 0.3286, 0.9579], ["O", 0.5341, 0.0313, 0.8496], ["O", 0.9838, 0.0905, 0.8057], ["Sm", 0.4389, 0.2203, 0.8694], ["O", 0.8176, 0.6479, 0.7388], ["O", 0.1751, 0.6534, 0.7043], ["O", 0.8465, 0.1739, 0.896], ["O", 0.9642, 0.8938, 0.8532], ["Sm", 0.2972, 0.5261, 0.7761], ["Ta", 0.1294, 0.4948, 0.8827], ["O", 0.9718, 0.5013, 0.96], ["Ta", 0.1685, 0.006, 0.6789], ["Ta", 0.0876, 0.6131, 0.8163], ["O", 0.4926, 0.675, 0.7569], ["Sm", 0.0195, 0.1183, 0.8517], ["O", 0.3458, 0.6773, 0.96], ["O", 0.437, 0.8756, 0.7244], ["O", 0.1391, 0.7897, 0.8312], ["O", 0.6781, 0.8425, 0.651], ["Ta", 0.8051, 0.2878, 0.6816], ["O", 0.2501, 0.5761, 0.8238], ["O", 0.0125, 0.5034, 0.8516], ["Sm", 0.0153, 0.181, 0.9336], ["O", 0.7609, 0.1456, 0.8014], ["O", 0.036, 0.9954, 0.6526], ["O", 0.6103, 0.1649, 0.9037], ["O", 0.5299, 0.5181, 0.9588], ["O", 0.6791, 0.6602, 0.9112], ["O", 0.6792, 0.1595, 0.7073], ["O", 0.2865, 0.6609, 0.655], ["O", 0.191, 0.854, 0.6573], ["O", 0.4733, 0.0624, 0.7823], ["Sm", 0.1371, 0.8897, 0.8763], ["O", 0.0262, 0.8742, 0.7052], ["O", 0.1352, 0.7938, 0.9607], ["O", 0.6933, 0.3312, 0.6572], ["O", 0.1436, 0.6008, 0.775], ["O", 0.3133, 0.9774, 0.7016], ["Ta", 0.9127, 0.8499, 0.7386], ["O", 0.7494, 0.6704, 0.828], ["Ta", 0.8622, 0.0762, 0.7749], ["Ta", 0.6535, 0.6971, 0.6746], ["O", 0.4976, 0.0211, 0.9588], ["O", 0.9571, 0.2537, 0.7575], ["O", 0.8278, 0.173, 0.6551], ["O", 0.9812, 0.9827, 0.9611], ["O", 0.2195, 0.1095, 0.861], ["Ta", 0.0156, 0.6593, 0.9348], ["O", 0.5058, 0.2838, 0.714], ["O", 0.7701, 0.9948, 0.8534], ["O", 0.8322, 0.6611, 0.9591], ["O", 0.7389, 0.8157, 0.7123], ["O", 0.9977, 0.3335, 0.702], ["Ta", 0.5922, 0.1254, 0.8132], ["O", 0.3242, 0.1697, 0.6563], ["O", 0.1586, 0.3572, 0.8618], ["O", 0.8857, 0.9635, 0.9066], ["Sm", 0.6095, 0.4766, 0.8099], ["Ta", 0.3788, 0.5251, 0.8467], ["Ta", 0.0959, 0.2557, 0.728], ["O", 0.9932, 0.4676, 0.657], ["Sm", 0.4775, 0.6815, 0.929], ["O", 0.9666, 0.054, 0.7384], ["Ta", 0.5741, 0.816, 0.7307], ["Sm", 0.8124, 0.3069, 0.9292], ["O", 0.2522, 0.4403, 0.7091], ["Ta", 0.8485, 0.8394, 0.9368], ["Sm", 0.4926, 0.0924, 0.733]]}, "structure_after_r2scan": {"lattice_angstrom": [[9.567, 5.524, 0.0], [-9.567, 5.524, 0.0], [0.0, 0.0, 45.622]], "sites_fractional": [["Ga", 0.9974, 0.4981, 0.6153], ["Ga", 0.1668, 0.8329, 0.6158], ["Ga", 0.0008, 0.9997, 0.6136], ["Ga", 0.1677, 0.3363, 0.6137], ["Ga", 0.3312, 0.6667, 0.6142], ["Ga", 0.3319, 0.1656, 0.615], ["Ga", 0.5011, 0.5074, 0.6124], ["Ga", 0.6684, 0.838, 0.6112], ["Ga", 0.498, 0.9969, 0.6159], ["Ga", 0.6682, 0.3328, 0.6166], ["Ga", 0.8303, 0.669, 0.6163], ["Ga", 0.8329, 0.1658, 0.6146], ["N", 0.163, 0.6656, 0.6011], ["N", 0.3334, 0.0002, 0.6011], ["N", 0.1678, 0.1697, 0.6006], ["N", 0.3328, 0.5029, 0.5995], ["N", 0.497, 0.8322, 0.6002], ["N", 0.5013, 0.3356, 0.6025], ["N", 0.6689, 0.6698, 0.5991], ["N", 0.8376, 0.0041, 0.5998], ["N", 0.6635, 0.1641, 0.6015], ["N", 0.8326, 0.5022, 0.6022], ["N", 0.9993, 0.8301, 0.6011], ["N", 0.9994, 0.3336, 0.6006], ["Ga", 0.1657, 0.6666, 0.5583], ["Ga", 0.3334, 0.9998, 0.5585], ["Ga", 0.1671, 0.1674, 0.558], ["Ga", 0.3331, 0.5007, 0.5574], ["Ga", 0.4989, 0.8333, 0.5577], ["Ga", 0.5005, 0.3332, 0.5587], ["Ga", 0.6678, 0.667, 0.5572], ["Ga", 0.8347, 0.0014, 0.5575], ["Ga", 0.6658, 0.166, 0.5586], ["Ga", 0.8333, 0.5007, 0.5589], ["Ga", 0.9998, 0.832, 0.5584], ["Ga", 0.9999, 0.3335, 0.5581], ["N", 0.0, 0.5, 0.544], ["N", 0.1667, 0.8333, 0.544], ["N", 0.0, 0.0, 0.544], ["N", 0.1667, 0.3333, 0.544], ["N", 0.3333, 0.6667, 0.544], ["N", 0.3333, 0.1667, 0.544], ["N", 0.5, 0.5, 0.544], ["N", 0.6667, 0.8333, 0.544], ["N", 0.5, 0.0, 0.544], ["N", 0.6667, 0.3333, 0.544], ["N", 0.8333, 0.6667, 0.544], ["N", 0.8333, 0.1667, 0.544], ["Ga", 0.0, 0.5, 0.5011], ["Ga", 0.1667, 0.8333, 0.5011], ["Ga", 0.0, 0.0, 0.5011], ["Ga", 0.1667, 0.3333, 0.5011], ["Ga", 0.3333, 0.6667, 0.5011], ["Ga", 0.3333, 0.1667, 0.5011], ["Ga", 0.5, 0.5, 0.5011], ["Ga", 0.6667, 0.8333, 0.5011], ["Ga", 0.5, 0.0, 0.5011], ["Ga", 0.6667, 0.3333, 0.5011], ["Ga", 0.8333, 0.6667, 0.5011], ["Ga", 0.8333, 0.1667, 0.5011], ["N", 0.1667, 0.6667, 0.4871], ["N", 0.3333, 1.0, 0.4871], ["N", 0.1667, 0.1667, 0.4871], ["N", 0.3333, 0.5, 0.4871], ["N", 0.5, 0.8333, 0.4871], ["N", 0.5, 0.3333, 0.4871], ["N", 0.6667, 0.6667, 0.4871], ["N", 0.8333, 1.0, 0.4871], ["N", 0.6667, 0.1667, 0.4871], ["N", 0.8333, 0.5, 0.4871], ["N", 0.0, 0.8333, 0.4871], ["N", 1.0, 0.3333, 0.4871], ["Ga", 0.1667, 0.6667, 0.4442], ["Ga", 0.3333, 1.0, 0.4442], ["Ga", 0.1667, 0.1667, 0.4442], ["Ga", 0.3333, 0.5, 0.4442], ["Ga", 0.5, 0.8333, 0.4442], ["Ga", 0.5, 0.3333, 0.4442], ["Ga", 0.6667, 0.6667, 0.4442], ["Ga", 0.8333, 1.0, 0.4442], ["Ga", 0.6667, 0.1667, 0.4442], ["Ga", 0.8333, 0.5, 0.4442], ["Ga", 0.0, 0.8333, 0.4442], ["Ga", 1.0, 0.3333, 0.4442], ["N", 0.0, 0.5, 0.4302], ["N", 0.1667, 0.8333, 0.4302], ["N", 0.0, 0.0, 0.4302], ["N", 0.1667, 0.3333, 0.4302], ["N", 0.3333, 0.6667, 0.4302], ["N", 0.3333, 0.1667, 0.4302], ["N", 0.5, 0.5, 0.4302], ["N", 0.6667, 0.8333, 0.4302], ["N", 0.5, 0.0, 0.4302], ["N", 0.6667, 0.3333, 0.4302], ["N", 0.8333, 0.6667, 0.4302], ["N", 0.8333, 0.1667, 0.4302], ["Ga", 0.0, 0.5, 0.3873], ["Ga", 0.1667, 0.8333, 0.3873], ["Ga", 0.0, 0.0, 0.3873], ["Ga", 0.1667, 0.3333, 0.3873], ["Ga", 0.3333, 0.6667, 0.3873], ["Ga", 0.3333, 0.1667, 0.3873], ["Ga", 0.5, 0.5, 0.3873], ["Ga", 0.6667, 0.8333, 0.3873], ["Ga", 0.5, 0.0, 0.3873], ["Ga", 0.6667, 0.3333, 0.3873], ["Ga", 0.8333, 0.6667, 0.3873], ["Ga", 0.8333, 0.1667, 0.3873], ["N", 0.1667, 0.6667, 0.3733], ["N", 0.3333, 1.0, 0.3733], ["N", 0.1667, 0.1667, 0.3733], ["N", 0.3333, 0.5, 0.3733], ["N", 0.5, 0.8333, 0.3733], ["N", 0.5, 0.3333, 0.3733], ["N", 0.6667, 0.6667, 0.3733], ["N", 0.8333, 1.0, 0.3733], ["N", 0.6667, 0.1667, 0.3733], ["N", 0.8333, 0.5, 0.3733], ["N", 0.0, 0.8333, 0.3733], ["N", 1.0, 0.3333, 0.3733], ["H", 0.3333, 1.0, 0.3509], ["H", 0.1667, 0.1667, 0.3509], ["H", 0.3333, 0.5, 0.3509], ["H", 0.5, 0.8333, 0.3509], ["H", 0.6667, 0.6667, 0.3509], ["H", 0.6667, 0.1667, 0.3509], ["H", 0.8333, 0.5, 0.3509], ["H", 0.0, 0.8333, 0.3509], ["H", 1.0, 0.3333, 0.3509], ["Ga", 0.0004, 0.4991, 0.0008], ["Ga", 0.1661, 0.8298, 0.0008], ["Ga", 0.0001, 0.9978, 0.0022], ["Ga", 0.1725, 0.3363, 0.9998], ["Ga", 0.3325, 0.667, 1.0], ["Ga", 0.3305, 0.1651, 0.0009], ["Ga", 0.4999, 0.5003, 0.0005], ["Ga", 0.6681, 0.8327, 0.9997], ["Ga", 0.5001, 0.9995, 0.9994], ["Ga", 0.6641, 0.3314, 0.0006], ["Ga", 0.8324, 0.6644, 0.0015], ["Ga", 0.8394, 0.1675, 0.9997], ["N", 0.1656, 0.6645, 0.0149], ["N", 0.3326, 0.9975, 0.0139], ["N", 0.1656, 0.1644, 0.0147], ["N", 0.337, 0.5026, 0.0146], ["N", 0.5034, 0.8359, 0.0135], ["N", 0.4986, 0.3325, 0.0142], ["N", 0.6674, 0.6667, 0.0145], ["N", 0.8331, 0.999, 0.0143], ["N", 0.6696, 0.1669, 0.0131], ["N", 0.831, 0.4972, 0.0143], ["N", 0.9995, 0.8307, 0.0147], ["N", 0.0038, 0.3349, 0.0141], ["Ga", 0.1667, 0.6662, 0.0571], ["Ga", 0.3333, 0.9995, 0.0567], ["Ga", 0.1667, 0.1668, 0.0571], ["Ga", 0.3338, 0.5004, 0.0569], ["Ga", 0.5006, 0.8338, 0.0564], ["Ga", 0.4999, 0.3336, 0.0569], ["Ga", 0.6665, 0.6668, 0.057], ["Ga", 0.8327, 0.9998, 0.0569], ["Ga", 0.6672, 0.1665, 0.0564], ["Ga", 0.8331, 0.4995, 0.0571], ["Ga", 0.0001, 0.8329, 0.0573], ["Ga", 0.0008, 0.3337, 0.0567], ["N", 0.0, 0.5, 0.071], ["N", 0.1667, 0.8333, 0.071], ["N", 0.0, 0.0, 0.071], ["N", 0.1667, 0.3333, 0.071], ["N", 0.3333, 0.6667, 0.071], ["N", 0.3333, 0.1667, 0.071], ["N", 0.5, 0.5, 0.071], ["N", 0.6667, 0.8333, 0.071], ["N", 0.5, 0.0, 0.071], ["N", 0.6667, 0.3333, 0.071], ["N", 0.8333, 0.6667, 0.071], ["N", 0.8333, 0.1667, 0.071], ["Ga", 0.0, 0.5, 0.1139], ["Ga", 0.1667, 0.8333, 0.1139], ["Ga", 0.0, 0.0, 0.1139], ["Ga", 0.1667, 0.3333, 0.1139], ["Ga", 0.3333, 0.6667, 0.1139], ["Ga", 0.3333, 0.1667, 0.1139], ["Ga", 0.5, 0.5, 0.1139], ["Ga", 0.6667, 0.8333, 0.1139], ["Ga", 0.5, 0.0, 0.1139], ["Ga", 0.6667, 0.3333, 0.1139], ["Ga", 0.8333, 0.6667, 0.1139], ["Ga", 0.8333, 0.1667, 0.1139], ["N", 0.1667, 0.6667, 0.1279], ["N", 0.3333, 1.0, 0.1279], ["N", 0.1667, 0.1667, 0.1279], ["N", 0.3333, 0.5, 0.1279], ["N", 0.5, 0.8333, 0.1279], ["N", 0.5, 0.3333, 0.1279], ["N", 0.6667, 0.6667, 0.1279], ["N", 0.8333, 1.0, 0.1279], ["N", 0.6667, 0.1667, 0.1279], ["N", 0.8333, 0.5, 0.1279], ["N", 0.0, 0.8333, 0.1279], ["N", 1.0, 0.3333, 0.1279], ["Ga", 0.1667, 0.6667, 0.1708], ["Ga", 0.3333, 1.0, 0.1708], ["Ga", 0.1667, 0.1667, 0.1708], ["Ga", 0.3333, 0.5, 0.1708], ["Ga", 0.5, 0.8333, 0.1708], ["Ga", 0.5, 0.3333, 0.1708], ["Ga", 0.6667, 0.6667, 0.1708], ["Ga", 0.8333, 1.0, 0.1708], ["Ga", 0.6667, 0.1667, 0.1708], ["Ga", 0.8333, 0.5, 0.1708], ["Ga", 0.0, 0.8333, 0.1708], ["Ga", 1.0, 0.3333, 0.1708], ["N", 0.0, 0.5, 0.1848], ["N", 0.1667, 0.8333, 0.1848], ["N", 0.0, 0.0, 0.1848], ["N", 0.1667, 0.3333, 0.1848], ["N", 0.3333, 0.6667, 0.1848], ["N", 0.3333, 0.1667, 0.1848], ["N", 0.5, 0.5, 0.1848], ["N", 0.6667, 0.8333, 0.1848], ["N", 0.5, 0.0, 0.1848], ["N", 0.6667, 0.3333, 0.1848], ["N", 0.8333, 0.6667, 0.1848], ["N", 0.8333, 0.1667, 0.1848], ["Ga", 0.0, 0.5, 0.2277], ["Ga", 0.1667, 0.8333, 0.2277], ["Ga", 0.0, 0.0, 0.2277], ["Ga", 0.1667, 0.3333, 0.2277], ["Ga", 0.3333, 0.6667, 0.2277], ["Ga", 0.3333, 0.1667, 0.2277], ["Ga", 0.5, 0.5, 0.2277], ["Ga", 0.6667, 0.8333, 0.2277], ["Ga", 0.5, 0.0, 0.2277], ["Ga", 0.6667, 0.3333, 0.2277], ["Ga", 0.8333, 0.6667, 0.2277], ["Ga", 0.8333, 0.1667, 0.2277], ["N", 0.1667, 0.6667, 0.2417], ["N", 0.3333, 1.0, 0.2417], ["N", 0.1667, 0.1667, 0.2417], ["N", 0.3333, 0.5, 0.2417], ["N", 0.5, 0.8333, 0.2417], ["N", 0.5, 0.3333, 0.2417], ["N", 0.6667, 0.6667, 0.2417], ["N", 0.8333, 1.0, 0.2417], ["N", 0.6667, 0.1667, 0.2417], ["N", 0.8333, 0.5, 0.2417], ["N", 0.0, 0.8333, 0.2417], ["N", 1.0, 0.3333, 0.2417], ["H", 0.3333, 1.0, 0.2641], ["H", 0.1667, 0.1667, 0.2641], ["H", 0.3333, 0.5, 0.2641], ["H", 0.5, 0.8333, 0.2641], ["H", 0.6667, 0.6667, 0.2641], ["H", 0.6667, 0.1667, 0.2641], ["H", 0.8333, 0.5, 0.2641], ["H", 0.0, 0.8333, 0.2641], ["H", 1.0, 0.3333, 0.2641], ["O", 0.5811, 0.5455, 0.7057], ["Ta", 0.3537, 0.8315, 0.6836], ["O", 0.5076, 0.7014, 0.8435], ["Ta", 0.4566, 0.1347, 0.9355], ["O", 0.5023, 0.5439, 0.6522], ["O", 0.9765, 0.7932, 0.9147], ["O", 0.5965, 0.2868, 0.8271], ["Sm", 0.3799, 0.3568, 0.6838], ["O", 0.4732, 0.9537, 0.6557], ["O", 0.3316, 0.0337, 0.9057], ["O", 0.4903, 0.7481, 0.6924], ["O", 0.8145, 0.8711, 0.7725], ["O", 0.1974, 0.3767, 0.6537], ["O", 0.8349, 0.4573, 0.7101], ["Ta", 0.1557, 0.4937, 0.6783], ["O", 0.3259, 0.5899, 0.8864], ["O", 0.4763, 0.4407, 0.8583], ["O", 0.5884, 0.8706, 0.9012], ["Ta", 0.6635, 0.0343, 0.881], ["O", 0.6819, 0.9955, 0.7528], ["O", 0.1954, 0.3278, 0.9613], ["O", 0.5104, 0.3328, 0.9135], ["O", 0.8211, 0.5072, 0.9162], ["Sm", 0.9477, 0.8239, 0.8073], ["O", 0.9132, 0.5848, 0.799], ["O", 0.1229, 0.6645, 0.9025], ["Sm", 0.0253, 0.6456, 0.7376], ["O", 0.8681, 0.1769, 0.9597], ["O", 0.0493, 0.3908, 0.9143], ["Ta", 0.6517, 0.4898, 0.9336], ["O", 0.7897, 0.6732, 0.6562], ["O", 0.0442, 0.8434, 0.7605], ["O", 0.4052, 0.4666, 0.8051], ["O", 0.338, 0.1571, 0.9607], ["O", 0.6267, 0.3734, 0.7612], ["O", 0.6853, 0.8203, 0.9588], ["O", 0.2315, 0.3027, 0.7548], ["Ta", 0.6712, 0.4541, 0.7241], ["Sm", 0.7151, 0.7675, 0.8651], ["O", 0.1731, 0.1582, 0.7018], ["O", 0.6478, 0.3294, 0.9588], ["O", 0.5298, 0.0362, 0.8505], ["O", 0.9756, 0.0761, 0.8057], ["Sm", 0.4387, 0.2254, 0.8686], ["O", 0.8058, 0.6454, 0.7405], ["O", 0.1817, 0.6571, 0.7026], ["O", 0.8485, 0.1727, 0.8918], ["O", 0.9546, 0.8885, 0.8546], ["Sm", 0.2867, 0.5169, 0.7719], ["Ta", 0.1298, 0.4968, 0.8818], ["O", 0.975, 0.5017, 0.9605], ["Ta", 0.1638, 0.9961, 0.6781], ["Ta", 0.081, 0.6125, 0.8147], ["O", 0.4954, 0.6818, 0.7568], ["Sm", 0.0008, 0.1159, 0.8541], ["O", 0.3378, 0.6793, 0.9611], ["O", 0.4361, 0.8791, 0.7251], ["O", 0.1397, 0.7907, 0.8292], ["O", 0.6788, 0.8482, 0.6507], ["Ta", 0.8075, 0.2883, 0.6805], ["O", 0.2358, 0.5623, 0.8203], ["O", 0.0131, 0.507, 0.8512], ["Sm", 0.0422, 0.187, 0.9329], ["O", 0.7679, 0.152, 0.8011], ["O", 0.0304, 0.9877, 0.6523], ["O", 0.6093, 0.1597, 0.9043], ["O", 0.5304, 0.5161, 0.9599], ["O", 0.6796, 0.6578, 0.9126], ["O", 0.6853, 0.1644, 0.7072], ["O", 0.2914, 0.6608, 0.6544], ["O", 0.1884, 0.8492, 0.6565], ["O", 0.4696, 0.0566, 0.785], ["Sm", 0.1351, 0.8855, 0.8763], ["O", 0.0184, 0.8595, 0.7043], ["O", 0.1357, 0.796, 0.9611], ["O", 0.694, 0.3301, 0.6563], ["O", 0.1406, 0.6104, 0.7734], ["O", 0.3103, 0.9747, 0.7015], ["Ta", 0.9043, 0.8501, 0.7372], ["O", 0.7415, 0.6753, 0.8244], ["Ta", 0.8632, 0.0801, 0.7746], ["Ta", 0.6529, 0.7011, 0.6738], ["O", 0.5, 0.0243, 0.9591], ["O", 0.9785, 0.2626, 0.7592], ["O", 0.83, 0.1721, 0.6544], ["O", 0.9825, 0.9787, 0.9611], ["O", 0.2105, 0.1129, 0.8634], ["Ta", 0.0153, 0.6594, 0.9356], ["O", 0.5138, 0.288, 0.7089], ["O", 0.7502, 0.9829, 0.8515], ["O", 0.8305, 0.659, 0.9598], ["O", 0.736, 0.8196, 0.7112], ["O", 0.9976, 0.3326, 0.7012], ["Ta", 0.5965, 0.1267, 0.8139], ["O", 0.3183, 0.1585, 0.6555], ["O", 0.1614, 0.3614, 0.8607], ["O", 0.8803, 0.9609, 0.9064], ["Sm", 0.6161, 0.4776, 0.8041], ["Ta", 0.3706, 0.5216, 0.8432], ["Ta", 0.0979, 0.2505, 0.7268], ["O", 0.9942, 0.4693, 0.6563], ["Sm", 0.467, 0.6714, 0.9295], ["O", 0.9578, 0.0528, 0.7367], ["Ta", 0.5761, 0.8248, 0.7311], ["Sm", 0.8177, 0.3024, 0.9289], ["O", 0.2495, 0.4431, 0.7095], ["Ta", 0.8445, 0.8383, 0.9365], ["Sm", 0.4962, 0.1038, 0.7346]]}, "definitions": "The barrier for holes is the channel's valence edge less the insulator's, and that for electrons is the insulator's conduction edge less the channel's. By our own rule, the glass's valence edge passes over one filled level for every 20 anions, which in oxides usually puts it 0.2 to 0.7 eV under the highest, and with nitrogen can put it further. Its conduction edge passes over up to as many empty levels that are spread over fewer than ten atoms.", "run_times": ["r²SCAN and HSE06 on the channel's crystal in our DFT code (4 atoms): 11 s on 16 vCPUs (Intel Xeon).", "melt, quench and vibrations of the glass with PET-MAD, 6 runs (93 atoms): 1,441 to 2,507 s each on 4 vCPUs (AMD EPYC).", "r²SCAN relaxation of the glass in our DFT code, 6 runs (93 atoms): 214 to 911 s each on 16 vCPUs (Intel Xeon).", "levels of the glass in our DFT code, once with HSE06 and twice with dielectric-dependent PBE0, 6 runs (93 atoms): 222 to 548 s each on 16 vCPUs (AMD EPYC, Intel Xeon).", "melt and quench of the insulator on the channel with PET-MAD, 10 runs (276 atoms): 1,202 to 2,524 s each on 16 vCPUs (AMD EPYC).", "r²SCAN relaxation of the stack in our DFT code, 10 runs (366 atoms): 435 to 1,155 s each on 16 vCPUs (Intel Xeon)."]}